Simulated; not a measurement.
{"formula": "BaTi4O9", "space_group": "Pmmn", "property": "point defect", "of": {"defect": "N on O's site", "site": ["O", "4e", 0.25, 0.5956, 0.938]}, "method": {"name": "HSE06 supercell at one k-point, with the atoms relaxed from where r²SCAN left them after a search in PBEsol, and corrected for its size, with r²SCAN's changes of energy in a larger supercell of 224 atoms", "program": "VASP 6.6.1, with our DFT code for the band gap and the permittivities, and pydefect 0.10.1 for the correction", "known_error": "Only two deep acceptors' levels were checked, which were 0.06 and 0.13 eV deeper than measured; those tests had no larger supercell and no relaxation in the hybrid."}, "notes": ["In such a compound of Ti, HSE06's gap may be too wide as well as too narrow, and the levels' depths err with it.", "The remaining notes are on the crystal's structure and ground state.", "In a wide-gap oxide of Ti, V, Nb, Ta, Mo or W, the gap in r²SCAN is typically 0 to 15% below the measured edge of absorption, by our tests."], "caution": "Some of these results are doubtful; see the notes after them.", "structure": {"origin_choice": 2, "cell": {"a": 3.786, "b": 14.571, "c": 6.323}, "sites": [["Ba", "2a", 0.25, 0.25, 0.2118], ["Ti", "4e", 0.25, 0.538, 0.695], ["Ti", "4e", 0.25, 0.6284, 0.248], ["O", "2b", 0.25, 0.75, 0.1604], ["O", "4e", 0.25, 0.0104, 0.3485], ["O", "4e", 0.25, 0.0994, 0.7593], ["O", "4e", 0.25, 0.5956, 0.938], ["O", "4e", 0.25, 0.6511, 0.5431]], "relaxed_in": "r²SCAN", "starting_structure": "a calculated one from the Materials Project"}, "values": {"host_band_gap_eV": 4.44, "stable_charges": null, "transition_levels": [{"charges": "+3/+2", "above_valence_band_eV": 1.51, "below_conduction_band_eV": 2.94}, {"charges": "+2/-1", "above_valence_band_eV": null, "below_conduction_band_eV": null}]}, "ground_state": {"method": "r²SCAN", "program": "our DFT code", "energy_above_hull_meV_per_atom": 9, "magnetic_order": "none"}, "notes_on_the_results": {"notes": ["Charges from +3 to −1 were calculated, in a supercell of 112 atoms whose images lie 9.9 Å apart. There, at one mean-value k-point, away from Γ, VASP relaxed 86 defect structures with PBEsol, and then, with r²SCAN, the best at each charge that the defect held. A relaxation stops, often at its first step in the second functional, once it is predicted to gain under 4 meV more in the first or 8 meV in the second, and that gain is counted. One that runs out of steps may have up to 50 meV left. The size correction (after Kumagai and Oba) uses a static permittivity of 37 to 57 by axis. Each of three sites of O had its own search through the charges. The numbers here are for the site O4, on which the defect costs least in r²SCAN, to within 0.05 eV, at a charge of +2. Of the five sites that O has, only three were calculated.", "VASP then relaxed the perfect cell and six of the defect's structures in HSE06, on the same lattice. The perfect cell's atoms moved by up to 0.04 Å, which gained 0.12 eV, and the defect's structures were given the same moves beforehand. The valence-band top is the perfect cell's highest level, moved by r²SCAN's step from its k-point to the true top. The gap of 4.44 eV is HSE06's by our DFT code on r²SCAN's structure, plus the 0.01 eV by which relaxing widened it at the cell's k-point.", "The study in r²SCAN has these doubts. The closed shell at a charge of +1 came out unstable beside a stable open one, from whose structure it wasn't started. So a lower form or spin of it may have been missed, and its energy and levels aren't settled. That charge may be the lowest in mid-gap, so the energy there isn't settled. The hybrid started only from its structures, so a level beside a charge of +1 isn't settled here either.", "With r²SCAN, VASP also relaxed the states that are stable or nearly so in a larger supercell, of 224 atoms whose images lie 14.7 Å apart, and corrected them likewise. That changed their energies by +0.03 eV at +3, −0.02 eV at +2, +0.06 eV at +1, −0.01 eV at 0 and −0.01 eV at −1. HSE06 wasn't run in that cell, and its energies at those charges are given the same changes.", "As the Fermi level rises through the gap, the defect's charge seems to go from +3 to +2, then −1. (+3/+2) lies 1.51 eV above the valence-band top and 2.94 eV below the conduction-band bottom. (+2/−1) isn't settled, and came out 2.35 eV above the valence-band top and 2.09 eV below the conduction-band bottom. It takes more than one electron at once (negative U), and there the charge +1 lies 0.50 eV higher and 0 lies 0.44 eV higher.", "Counting from the valence-band top, the study from r²SCAN's energies, in HSE06's gap of 4.43 eV on r²SCAN's structure, has (+3/+2) at 1.41 eV; (+2/−1) at 2.19 eV. Not all of that study's levels are settled.", "At a charge of −1, it has 2 Ti at 1.76 to 1.85 Å, where O had 2 Ti at 1.74 to 2.03 Å. At a charge of +2, with one unpaired electron and 88% of the atoms' spin on one N and one O, it has 1 O at 1.34 Å and 2 Ti at 1.93 to 2.20 Å, where O had 2 Ti at 1.74 to 2.03 Å, and one O atom has moved 1.2 Å towards the defect's site. At a charge of +3, it has 1 O at 1.24 Å, where O had 2 Ti at 1.74 to 2.03 Å (of which 2 Ti are now 2.05 to 2.27 Å away), and one O atom has moved 1.4 Å towards the defect's site.", "The defect's own relaxation in HSE06 gained 0.06 eV at +3, 0.05 eV at +2, 0.04 eV at +1, 0.02 eV at 0 and 0.01 eV at −1.", "The following capture's numbers are only for information, and aren't settled, since one of its two states isn't counted as stable. At a charge of 0 the defect can capture an electron from the conduction-band bottom, which frees 2.54 eV. The atoms then move, by 2.4 amu^½ Å in mass-weighted distance, and give 1.25 eV to phonons, so the emission peaks at 1.29 eV. Of that relaxation, 0.29 eV is the correction for the cell's size, mostly for the ions' polarisation beyond it. The motion and its forces are only those within the cell. By the forces that set off that motion, the phonons' mean energy is 68 meV, and so the Huang–Rhys factor is 18. That makes the band 0.69 eV wide at half its height in the cold, and 0.74 eV at 300 K. The two states' parabolas cross 0.33 eV up, which is the classical barrier to capture without light. Any error in HSE06's gap passes into these energies. This capture is at the level (0/−1), 1.91 eV above the valence-band top and 2.54 eV below the conduction-band bottom. That isn't among the levels above, since the state at a charge of 0 misses being stable by 0.44 eV where it comes nearest. In that state, with one unpaired electron and 70% of the atoms' spin on one N, it has 2 Ti at 1.85 to 1.99 Å, where O had 2 Ti at 1.74 to 2.03 Å.", "The levels on the other sites are only for information, and are from r²SCAN's energies in the first supercell, counted from HSE06's valence-band top. On O2 it costs 0.52 eV less in mid-gap, and has (+3/−1) at 1.69 eV. On O1 it costs 0.32 eV less in mid-gap, and has (+3/+2) at 0.99 eV; (+2/−1) at 2.02 eV.", "No charge more positive than +3 was calculated, though it may reach one, so a level may be missing. Only the nearest neighbours are listed, so longer bonds may be left out. An element's sites are numbered in the order in which the structure lists them.", "In r²SCAN another spin lay about as low at a charge of +3. The hybrid wasn't run with that spin, so such a charge may be more stable than it seems here."]}, "run_times": {"this_property": ["Our DFT code, r²SCAN single point (28 atoms, 24 k-points): 21 s on 4 vCPUs (AMD EPYC).", "Our DFT code, HSE06 single point with band energies (28 atoms, 18 k-points, bands at 8 k-points): 3.5 min on 16 vCPUs (AMD EPYC).", "Our DFT code, r²SCAN single point with band energies (28 atoms, 64 k-points, bands at 4 k-points): 36 s on 4 vCPUs (AMD EPYC).", "Our DFT code, r²SCAN DFPT Γ-point phonons, permittivity and Born charges with their ground state (28 atoms, 24 k-points, further k-points of its own for the field's response): 1.8 min on 16 vCPUs (Intel Xeon).", "pydefect, finite-size charge corrections, 112 runs: 2 to 6 s each on 4 vCPUs, summing to 5.4 min.", "Its runs, timed or not, include those on the perfect crystal, and the semilocal search for the defect's structures."]}}